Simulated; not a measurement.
{"formula": "CaThBr6", "space_group": "Pmma", "property": "electric field gradients and quadrupole couplings", "method": {"name": "r²SCAN+rVV10", "program": "dft", "known_error": "In our tests on 74 crystals, 83 quadrupole couplings of various elements lay typically 10% from the measured ones, and within 25% four times in five, though small ones can be far off."}, "notes": ["The gradients are for atoms at rest. Vzz is the tensor's principal value of largest size. A coupling is the size of eQVzz/h, for the isotope's tabulated quadrupole moment Q (Stone, IAEA, INDC(NDS)-0833, 2021). A site's number counts its element's sites in the structure's order.", "Spin–orbit coupling is left out, which can move the gradients at and beside Th. In our tests it moved some heavy elements' by next to nothing, and Bi's in Bi₂Se₃ by over half.", "We haven't compared a gradient at Th with measurement, so the known error doesn't cover it.", "The remaining notes are on the crystal's structure and ground state.", "The gap of a halide in r²SCAN+rVV10 is typically 25 to 35% too narrow, by our tests."], "structure": {"cell": {"a": 9.08, "b": 4.211, "c": 12.13}, "sites": [["Ca", "2e", 0.25, 0, 0.2328], ["Th", "2f", 0.25, 0.5, 0.7564], ["Br", "2e", 0.25, 0, 0.587], ["Br", "2f", 0.25, 0.5, 0.0664], ["Br", "4i", 0.0668, 0, 0.8633], ["Br", "4j", 0.0565, 0.5, 0.3478]], "relaxed_in": "r²SCAN+rVV10", "starting_structure": "a calculated one from the Materials Project"}, "values": {"sites": {"Ca": {"Vzz_1e21_V_per_m2": -1.26, "asymmetry": 0.29, "isotope": "43Ca", "quadrupole_coupling_size_MHz": 1.24, "highest_NQR_line_MHz": 0.264}, "Th": {"Vzz_1e21_V_per_m2": 19.7, "asymmetry": 0.37, "isotope": "229Th", "quadrupole_coupling_size_MHz": 1485, "highest_NQR_line_MHz": 434}, "Br1": {"Vzz_1e21_V_per_m2": -19.4, "asymmetry": 0.04, "Vzz_axis": "along a", "isotope": "79Br", "quadrupole_coupling_size_MHz": 145, "highest_NQR_line_MHz": 72.6}, "Br2": {"Vzz_1e21_V_per_m2": -12.6, "asymmetry": 0.73, "Vzz_axis": "along a", "isotope": "79Br", "quadrupole_coupling_size_MHz": 94.0, "highest_NQR_line_MHz": 51.0}, "Br3": {"Vzz_1e21_V_per_m2": -15.6, "asymmetry": 0.04, "Vzz_axis": "at 89° to its shortest bond (to Th)", "isotope": "79Br", "quadrupole_coupling_size_MHz": 116, "highest_NQR_line_MHz": 58.2}, "Br4": {"Vzz_1e21_V_per_m2": 13.4, "asymmetry": 0.38, "Vzz_axis": "towards a neighbouring Th", "isotope": "79Br", "quadrupole_coupling_size_MHz": 100, "highest_NQR_line_MHz": 51.2}}}, "ground_state": {"method": "r²SCAN+rVV10", "program": "dft", "energy_above_hull_meV_per_atom": 42, "magnetic_order": "none"}, "notes_on_the_results": {"notes": ["By Löwdin's projections, Br1's p orbital along the axis of Vzz holds 1.85 electrons, and the two across it 1.70 each on average; Br3's p orbital along the axis of Vzz holds 1.84 electrons, and the two across it 1.70 each on average; Br4's p orbital along the axis of Vzz holds 1.72 electrons, and the two across it 1.86 each on average. These counts move charge from anions to cations, so they compare only between sites with like neighbours, and to about 0.03 electron. In our tests an imbalance of under 0.2 electron followed the gradient poorly."]}, "run_times": {"this_property": ["r²SCAN+rVV10 single point with electric field gradients (16 atoms, 84 k-points): 13 s on 16 vCPUs (AMD EPYC).", "r²SCAN+rVV10 single point (16 atoms, 84 k-points): 17 s on 16 vCPUs (AMD EPYC).", "Together these used 8.0 vCPU-minutes."]}}